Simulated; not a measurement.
{"formula": "HgCdTe2", "space_group": "P3m1", "property": "point defect", "of": {"defect": "interstitial Te"}, "method": {"name": "HSE06 supercell at one k-point, with the atoms held where r²SCAN+rVV10 left them after a search in PBEsol, and corrected for its size", "program": "VASP 6.6.1, with our DFT code for the band gap and the permittivities, and pydefect 0.10.1 for the correction", "known_error": "This sort of defect wasn't checked systematically, but donors' levels deeper than 0.1 eV were 0.3 eV from measured ones on average, and anion vacancies' 0.5 eV."}, "notes": ["Each charge's spin was chosen at a k-point that splits degenerate levels, and in PBEsol unless another came close there, so a higher one may be the true one. Only its likeliest places were calculated, so a lower one may have been missed. Only the nearest neighbours are listed, so longer bonds may be left out.", "The remaining notes are on the crystal's structure and ground state.", "With spin–orbit coupling a gap in r²SCAN+rVV10 is usually too narrow, so it needn't be nearer the real one than the gap without."], "caution": "Some of these results are doubtful; see the notes after them.", "structure": {"cell": {"a": 4.606, "c": 7.556}, "sites": [["Hg", "1a", 0, 0, 0], ["Cd", "1b", "1/3", "2/3", 0.4985], ["Te", "1a", 0, 0, 0.3747], ["Te", "1b", "1/3", "2/3", 0.8731]], "relaxed_in": "r²SCAN+rVV10", "starting_structure": "a calculated one from the Open Quantum Materials Database"}, "values": {"host_band_gap_eV": 0.61, "stable_charges": [2, 1, 0], "transition_levels": [{"charges": "+2/+1", "above_valence_band_eV": 0.14, "below_conduction_band_eV": 0.48}, {"charges": "+1/0", "above_valence_band_eV": 0.33, "below_conduction_band_eV": 0.28}]}, "ground_state": {"method": "r²SCAN+rVV10", "program": "our DFT code", "energy_above_hull_meV_per_atom": 9, "magnetic_order": "none"}, "notes_on_the_results": {"notes": ["Charges from +2 to −2 were calculated, in a supercell of 48 atoms whose images lie 11.9 Å apart. There, at one mean-value k-point, away from Γ, VASP relaxed 16 defect structures with PBEsol, and then, with r²SCAN+rVV10, the best at each charge that the defect held. A relaxation stops, often at its first step in the second functional, once it is predicted to gain under 4 meV more in the first or 8 meV in the second, and that gain is counted. One that runs out of steps may have up to 50 meV left. The size correction (after Kumagai and Oba) uses a static permittivity of 14.0 to 14.4 by axis, from our DFT code's perturbation theory with r²SCAN. That functional gives this crystal a direct gap of only 0.24 eV, so the permittivity is a rough one, from a coarse k-mesh that avoids the points of high symmetry.", "VASP then ran HSE06 on four of the defect's structures and on the perfect cell, with the atoms held. Those are the states that were stable in r²SCAN or might become so, and the hybrid hasn't tested any other charge. The valence-band top is the perfect cell's highest level, moved by r²SCAN's step from its k-point to the true top, and the gap of 0.6 eV is HSE06's by our DFT code. Spin–orbit coupling is left out, and may narrow that gap by up to a few tenths of an eV.", "As the Fermi level rises through the gap, the defect's charge goes from +2 to +1, then 0. (+2/+1) lies 0.14 eV above the valence-band top and 0.48 eV below the conduction-band bottom. (+1/0) lies 0.33 eV above the valence-band top and 0.28 eV below the conduction-band bottom. No negative state was found to be stable in the gap.", "Counting from the valence-band top, the study from r²SCAN+rVV10's energies, in the same gap, has (+2/+1) at 0.06 eV; (+1/0) at 0.33 eV.", "At a charge of 0, it has 1 Te at 2.73 Å, 1 Hg at 2.78 Å and 1 Cd at 2.86 Å, and one Te atom has moved 1.6 Å away from it. At a charge of +1, with one unpaired electron and 72% of the atoms' spin on two Te, it has 1 Te at 2.72 Å, 1 Hg at 2.84 Å and 1 Cd at 3.14 Å, and one Te atom has moved 1.5 Å away from it. At a charge of +2, it has 2 Te at 2.78 Å and 1 Hg at 2.96 Å, and one Hg atom has moved 1.7 Å away from it.", "That near the valence-band top, and at so high a charge, (+2/+1) may not lie in the gap at all, given the error of the correction for the cell's size. Not every starting structure settled in the search for a distortion that traps an electron at a charge of +2, so a lower state at a charge of +1 may have been missed.", "The charge +1 is stable by only 0.10 eV, which is within this method's error, so it may not be stable at all.", "Another form of this crystal is 5 meV per atom lower, so this one may be unstable to a distortion that this supercell can't hold.", "The remaining notes are on the crystal's structure and ground state.", "In r²SCAN+rVV10, a gap as narrow as this crystal's is often half the real one, or less."]}, "run_times": {"this_property": ["Our DFT code, r²SCAN single point, 2 runs (4 atoms): 4 s (75 k-points) and 8 s (320 k-points) on 4 vCPUs (AMD EPYC).", "Our DFT code, r²SCAN single point with band energies, 4 runs (4 atoms, 196 k-points): from 7 s (bands at 7 k-points) to 11 s (bands at 117 k-points) on 4 vCPUs (AMD EPYC), summing to 35 s.", "Our DFT code, HSE06 single point (4 atoms, 144 k-points): 26 s on 16 vCPUs (AMD EPYC).", "Our DFT code, HSE06 single point with band energies (4 atoms, 144 k-points, bands at 4 k-points): 45 s on 16 vCPUs (AMD EPYC).", "Our DFT code, r²SCAN DFPT permittivity and Born charges with their ground state (4 atoms, 75 k-points): 2.5 min on 4 vCPUs (AMD EPYC).", "Our DFT code, r²SCAN DFPT Γ-point phonons with their ground state (4 atoms, 75 k-points): 6.7 min on 4 vCPUs (AMD EPYC).", "pydefect, finite-size charge corrections, 26 runs: 2 to 4 s each on 4 vCPUs, summing to 64 s.", "Its runs, timed or not, include those on the perfect crystal, and the semilocal search for the defect's structures."]}}